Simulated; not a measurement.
{"formula": "BaGe2As2", "space_group": "P4_2mc", "property": "point defect", "of": {"defect": "Ge vacancy", "site": ["Ge", "4e", 0.1633, 0.5, 0.6076]}, "method": {"name": "HSE06 supercell at one k-point, with the atoms held where r²SCAN+rVV10 left them after a search in PBEsol, and corrected for its size", "program": "VASP 6.6.1, with our DFT code for the band gap and the permittivities, and pydefect 0.10.1 for the correction", "known_error": "This sort of defect wasn't checked systematically, but donors' levels deeper than 0.1 eV were 0.3 eV from measured ones on average, and anion vacancies' 0.5 eV."}, "notes": ["Charges from +2 to −4 were calculated, in a supercell of 60 atoms whose images lie 11.1 Å apart. There, at one mean-value k-point, away from Γ, VASP relaxed 45 defect structures with PBEsol, and then, with r²SCAN+rVV10, the best at each charge that the defect held. A relaxation stops, often at its first step in the second functional, once it is predicted to gain under 4 meV more in the first or 8 meV in the second, and that gain is counted. One that runs out of steps may have up to 50 meV left. The size correction (after Kumagai and Oba) uses a static permittivity of 17 to 21 by axis. Of two sites it is on the one that is lowest at a charge of −2, by 0.20 eV in PBEsol. Its other charges were started only there, and on another site its levels may differ."], "caution": "Some of these results are doubtful; see the notes after them.", "structure": {"cell": {"a": 7.815, "c": 8.663}, "sites": [["Ba", "2a", 0, 0, 0], ["Ba", "2c", 0, 0.5, 0.023], ["Ge", "4e", 0.1633, 0.5, 0.6076], ["Ge", "4e", 0.3346, 0.5, 0.3673], ["As", "8f", 0.2307, 0.2457, 0.7555]], "relaxed_in": "r²SCAN+rVV10", "starting_structure": "a measured one from the Crystallography Open Database"}, "values": {"host_band_gap_eV": 0.7, "stable_charges": [0], "transition_levels": []}, "ground_state": {"method": "r²SCAN+rVV10", "program": "our DFT code", "energy_above_hull_meV_per_atom": 0, "magnetic_order": "none"}, "notes_on_the_results": {"notes": ["VASP then ran HSE06 on five of the defect's structures and on the perfect cell, with the atoms held. Those are the states that were stable in r²SCAN or might become so, and the hybrid hasn't tested any other charge. The valence-band top is the perfect cell's highest level, moved by r²SCAN's step from its k-point to the true top, and the gap of 0.7 eV is HSE06's by our DFT code.", "The defect is neutral at every Fermi level, with no level found in the gap. No positive state was found to be stable in the gap (though the crossing (+1/0) lies only 0.09 eV inside the valence band). No negative state was found to be stable in the gap (though the crossing (0/−2) lies only 0.23 eV inside the conduction band).", "Counting from the valence-band top, the study from r²SCAN+rVV10's energies, in the same gap, has no level in the gap.", "At a charge of 0, one As atom nearby moves 2.1 Å, into the empty site, and then has 1 As at 2.45 Å and 2 Ge at 2.52 to 2.58 Å.", "At the higher charges, the vacancy's holes can bond the anions around it in many ways. So further starting structures brought those anions together, or moved one towards the empty site. The most promising new structures, if any, were also relaxed in r²SCAN+rVV10, and count where it finds them clearly lower. A still lower one isn't ruled out. Not every starting structure settled in the search for a distortion that traps a hole at a charge of −4, so a lower state at a charge of −3 may have been missed.", "At a charge of 0 it has in effect become As on Ge's site beside a vacancy of As. No barrier to that change was calculated, so a plain vacancy may persist, with other levels. Only the nearest neighbours are listed, so longer bonds may be left out.", "The remaining notes are on the crystal's structure and ground state.", "In r²SCAN+rVV10, a gap as narrow as this crystal's is often half the real one, or less."]}, "run_times": {"this_property": ["Our DFT code, r²SCAN single point, 2 runs (20 atoms): 18 s (3×3×3 k-mesh) and 43 s (5×5×5 k-mesh) on 4 vCPUs (AMD EPYC).", "Our DFT code, r²SCAN single point with band energies, 2 runs (20 atoms, 48 k-points): 18 s (bands at 16 k-points) and 30 s (bands at 46 k-points) on 16 vCPUs (AMD EPYC).", "Our DFT code, r²SCAN single point with band energies (20 atoms, 32 k-points, bands at 4 k-points): 26 s on 4 vCPUs (AMD EPYC).", "Our DFT code, HSE06 single point with band energies (20 atoms, 32 k-points, bands at 1 k-point): 2.2 min on 32 vCPUs (AMD EPYC).", "Our DFT code, r²SCAN DFPT Γ-point phonons, permittivity and Born charges with their ground state (20 atoms, 5×5×5 k-mesh, further k-points of its own for the field's response): 7.5 min on 16 vCPUs (AMD EPYC).", "pydefect, finite-size charge corrections, 45 runs: 2 to 3 s each on 4 vCPUs, summing to 1.9 min.", "Its runs, timed or not, include those on the perfect crystal, and the semilocal search for the defect's structures."]}}